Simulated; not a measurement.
{"formula": "ScCoSi2", "space_group": "Pnma", "property": "plasma frequency and Fermi velocity", "method": {"name": "r²SCAN", "program": "The DFT code and BoltzTraP2 26.3.1", "known_error": "In our tests on 28 metals, its plasma frequencies missed the measured ones by 13% in the median and were mostly too high, most of all in the magnets Fe and FeSn, at 1.7 and 2.6 times the measured."}, "notes": ["BoltzTraP2 interpolated the bands from 1056 irreducible k-points. The sums over the Fermi surface are at 300 K, without spin–orbit coupling. The plasma frequency is Drude's, unscreened. All electrons are taken to have one mean free path λ, which isn't calculated. Correlations that make electrons heavier are left out.", "The remaining notes are on the crystal's structure and ground state.", "r²SCAN puts the magnetic metals Cr, Fe and Co too low in energy beside many of their compounds, so one that has been made can seem unstable, most of all where that element is among its competing phases."], "structure": {"cell": {"a": 6.071, "b": 3.928, "c": 9.276}, "sites": [["Sc", "4c", 0.235, 0.25, 0.1747], ["Co", "4c", 0.0794, 0.25, 0.9017], ["Si", "4c", 0.2497, 0.25, 0.4663], ["Si", "4c", 0.4479, 0.25, 0.8408]], "relaxed_in": "r²SCAN", "starting_structure": "a calculated one from the Alexandria database"}, "values": {"plasma_frequency_eV": 2.24, "rms_fermi_velocity_1e5_m_per_s": 3.59, "resistivity_times_mean_free_path_1e-16_ohm_m2": 38.5, "lowest_plasma_frequency_eV": 1.15, "highest_plasma_frequency_eV": 3.01, "resistivity_times_mean_free_path_along_best_axis_1e-16_ohm_m2": 23.4, "resistivity_times_mean_free_path_along_worst_axis_1e-16_ohm_m2": 116}, "ground_state": {"method": "r²SCAN", "program": "dft", "energy_above_hull_meV_per_atom": 49, "magnetic_order": "none"}, "notes_on_the_results": {"notes": ["The plasma frequency is 3.01 eV along b, 2.15 along a and 1.15 along c, with a root mean square of 2.24. On their own k-mesh, these sums have 0.20 states per eV and atom at the Fermi level.", "The resistivity times λ is 23.4 × 10⁻¹⁶ Ω m² along b, 37.5 along a and 116 along c, with a harmonic mean of 38.5.", "The remaining notes are on the crystal's structure and ground state.", "The crystal lies 49 meV per atom above another structure of this formula, one from our own calculations in space group P6_3/mmc."]}, "run_times": {"this_property": ["r²SCAN single point with band energies, 7 runs (16 atoms, 210 k-points): from 8 s (bands at 175 k-points) to 28 s (bands at 1,056 k-points) on 16 vCPUs, summing to 2.0 min.", "BoltzTraP2, band interpolation and Boltzmann transport, 4 runs (16 atoms, 6 bands): from 4 s (72 irreducible k-points) to 11 s (1,056 irreducible k-points) on 4 vCPUs (AMD EPYC), summing to 23 s.", "Together these used 33 vCPU-minutes."]}}